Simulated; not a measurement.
{"formula": "Ag2MgGeO4", "space_group": "I-4", "property": "spin–orbit splittings at the band edges", "method": {"name": "r²SCAN with spin–orbit coupling", "program": "dft", "known_error": "In our tests on 11 semiconductors with no atom heavier than tellurium, r²SCAN's split-off energies were typically 5% under the measured ones (in Carrier and Wei, arXiv:cond-mat/0403409), while its gaps are usually too narrow, and its spin splittings have had only one test against measurement (Sakano et al., arXiv:1205.3005)."}, "notes": ["The bands, and so the gap, were made self-consistent with spin–orbit coupling, with no atom moved.", "Coordinates of k are in the reciprocal axes of the conventional cell.", "The remaining notes are on the crystal's structure and ground state.", "r²SCAN puts Cu's and Ag's filled d levels too high, so such a compound's gap is typically 0.8 to 1.5 eV too narrow, and can close."], "structure": {"cell": {"a": 5.054, "c": 8.599}, "sites": [["Ag", "2a", 0, 0, 0], ["Ag", "2c", 0, 0.5, 0.25], ["Mg", "2b", 0, 0, 0.5], ["Ge", "2d", 0, 0.5, 0.75], ["O", "8g", 0.1624, 0.2665, 0.6324]], "relaxed_in": "r²SCAN", "starting_structure": "a calculated one from the Alexandria database"}, "values": {"r²SCAN_gap_without_the_coupling_eV": 0.82, "r²SCAN_gap_with_the_coupling_eV": 0.77, "valence_top_at": "near k = (0.47, 0.01, 0.01)", "conduction_bottom_at": "Γ", "valence_spin_splitting_meV": 35, "conduction_spin_splitting_meV": 0, "conduction_spin_splitting_coefficient_α_eV_Å": "under 0.05"}, "ground_state": {"method": "r²SCAN", "program": "dft", "energy_above_hull_meV_per_atom": 42, "magnetic_order": "none"}, "notes_on_the_results": {"notes": ["Without the coupling, neither edge is a threefold level that lies clear of the other bands, so no split-off energy is given.", "Spins at the valence edge: the band's two branches lie 35 meV apart. The edge is a valley away from the k-points at which time reversal makes them meet, so it has no linear coefficient. Of such points the band comes nearest to the edge at the zone-boundary point k = (0.5, 0, 0.5), 27 meV lower, near which its branches part by 2αk, with α of 0.16 eV Å roughly along [3 0 1] and next to nothing across it.", "Spins at the conduction edge: the band's two branches lie within 1 meV of each other. Near Γ they have no splitting that is linear in k, or one with a coefficient under 0.05 eV Å."]}, "run_times": {"this_property": ["r²SCAN+SOC single point with band energies (8 atoms, 128 k-points, with a search for the band edges over many further k-points): 15 s on 16 vCPUs (AMD EPYC)."]}}